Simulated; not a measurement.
{"material": "amorphous SiO₂/largely crystalline HfO₂ with an oxide layer of 75% Ge and 25% Al", "family": "dipole layers between amorphous silica and largely crystalline hafnia", "design": {"dopant": "Ge", "codopant": "Al", "share": 25}, "added_cations_1e14_per_cm2": {"Al": 1.81, "Ge": 5.44}, "method": "Learned potentials made this structure. NEP89 quenched the two films, and PET-MAD relaxed them, and then, with every mass set to 25 u, melted the middle of the stack at 5000 K, held it at 3200 K for 4.5 ps, cooled it to 1400 K in 9 ps and then to 100 K, and relaxed it. r²SCAN at 500 eV (PAW, Γ point, dipole correction) then relaxed it for up to 12 steps, towards 0.12 eV/Å. Atoms tagged 0 stayed where the potentials put them, and those tagged 2 moved as one body. The undoped stacks' and crystalline oxides' values were calculated beforehand in the DFT code, with the same PAW files. A threshold shift is the vacuum step of a blank, which is the same stack with a layer of HfO₂, less this stack's.", "check_against_measurements": "This method missed its check: for six elements, differences between mean shifts were 0.32 V off, where 0.25 was allowed and predicting no change gives 0.44. That supports a large change's direction, and not its size. The other quantities are unchecked. Measured with Al alone, in other stacks: +40 mV for each 10¹⁴/cm² (Suarez-Segovia et al., IEEE Electron Device Letters), and +0.12 V for 0.56 nm of its oxide (Zheng et al., IEEE Transactions on Electron Devices, 2022). No measured shift was compared for Ge.", "limits": "There is no silicon channel, gate metal or fixed charge, and the layer was put at the interface by hand. The potentials have no explicit long-range electrostatics. PET-MAD's energies favour large dipoles more than r²SCAN's do, so it probably exaggerates differences between layers. The slab's free faces can set its gap. The melt's height is fixed by an assumed volume for each oxide, which the added thickness mostly repeats.", "note": "This is one small glass. Its step scatters from glass to glass by 0.6 to 1.2 V, depending on the layer, so only the mean of many is a prediction. A state's shares are as the DFT code divides it among the atoms, and another division would give other shares.", "zero_of_the_shifts": "The blank only adds HfO₂ to HfO₂, which should shift nothing, yet its vacuum step lies 0.26 ± 0.05 V from that of the stack with no layer, for an unknown cause. So the zero of these shifts is unsure by about that much, and those from the blank were mostly more negative than the measured ones.", "threshold_shift_of_all_cells_V": {"mean": 0.017, "standard_error": 0.077, "cells": 126, "mean_from_the_stack_with_no_layer": 0.277}, "r2SCAN": {"vacuum_step_hafnia_less_silica_eV": -2.149, "slab_gap_eV": 3.734, "highest_filled_state_shares": {"Si": 0.0, "O": 0.95, "Hf": 0.04, "Ge": 0.01, "Al": 0.01}, "lowest_empty_state_shares": {"Si": 0.0, "O": 0.4, "Hf": 0.6, "Ge": 0.0, "Al": 0.0}, "threshold_shift_V": 0.057, "largest_force_left_eV_per_angstrom": 0.119, "dopants": {"Al": {"effective_coordination_number": 3.97, "oxygen_bond_angstrom": 1.783, "share_of_its_oxygens_on_Si": 0.29, "share_of_its_oxygens_on_Hf": 0.57}, "Ge": {"effective_coordination_number": 3.93, "oxygen_bond_angstrom": 1.741, "share_of_its_oxygens_on_Si": 0.35, "share_of_its_oxygens_on_Hf": 0.45}}, "Si_O_Si_bridges": 43, "oxygens_on_one_Si": 10, "O_O_bonds": 0}, "structure_from_the_learned_potentials": {"cell_angstrom": [10.5, 10.5, 29.0], "elements": "Si O Si Si Si O O O O Si O O Si O O O O O Si O O Si O O Si Si O Si O Si O O O O Si O O Si O Si O O O Si Si O Si Si Si O Si O O O Si O O O O O O O O Si O O O O O Si O O O Hf Hf Hf Hf Hf Hf O Hf O Hf O O O O O Hf Hf O O O O Hf O O O Hf O O O O O Hf O O O O Hf Hf Hf Hf O O O O O O O O Hf O Hf O O O Hf O O O O Hf O O O O Hf O Hf O O Hf O Ge Ge Al O O Al O Ge O O O O O Ge O O Ge O Ge O O O O", "tags": "11110110001110111110001100100110001001000111100100111100011001000011011112122121111121212221122221111212121121221211221111211221112211222222122211111111111111111111111", "positions_angstrom": [[8.733, 10.205, 14.255], [6.529, 10.257, 12.07], [7.646, 9.134, 11.961], [2.272, 7.276, 9.553], [8.864, 7.868, 6.418], [10.348, 2.119, 12.003], [1.397, 6.286, 10.569], [5.533, 2.681, 6.756], [7.373, 4.471, 6.116], [2.384, 2.802, 8.971], [3.149, 9.339, 12.826], [9.254, 3.925, 10.34], [5.173, 5.906, 11.747], [10.433, 10.126, 8.646], [4.525, 10.016, 10.543], [9.102, 1.396, 9.861], [9.856, 7.668, 10.233], [3.367, 1.786, 9.767], [8.403, 7.53, 9.513], [9.747, 3.645, 5.467], [7.304, 3.575, 8.56], [9.928, 2.061, 5.847], [7.386, 7.954, 13.017], [1.415, 9.204, 14.961], [4.35, 5.27, 8.876], [6.373, 3.944, 7.266], [2.563, 8.538, 10.479], [0.784, 9.171, 7.634], [3.167, 4.187, 8.756], [0.183, 6.992, 11.487], [9.549, 6.152, 12.35], [6.188, 0.344, 5.737], [8.029, 0.079, 7.582], [1.421, 7.861, 8.32], [10.096, 2.551, 10.469], [2.064, 2.247, 7.508], [4.922, 0.519, 8.089], [6.39, 1.351, 11.94], [10.311, 8.581, 6.497], [8.949, 4.845, 6.248], [3.718, 6.763, 8.955], [8.962, 9.866, 12.664], [7.229, 0.069, 14.678], [8.472, 4.584, 9.108], [4.69, 0.86, 9.677], [1.906, 10.106, 6.951], [2.13, 1.106, 6.374], [9.197, 2.282, 13.116], [5.07, 1.144, 6.589], [5.334, 5.141, 7.607], [3.828, 8.858, 11.421], [4.224, 5.176, 12.854], [5.94, 1.646, 10.398], [7.89, 5.995, 9.644], [7.746, 10.481, 5.976], [3.649, 1.097, 5.791], [9.071, 6.394, 5.743], [5.044, 5.118, 10.328], [5.205, 1.795, 12.917], [9.815, 1.931, 7.476], [0.899, 1.515, 5.376], [3.237, 2.751, 17.429], [9.45, 4.824, 7.805], [9.256, 0.728, 8.415], [8.181, 7.773, 7.903], [7.981, 8.925, 5.537], [0.866, 7.962, 12.597], [7.758, 2.093, 12.426], [8.751, 1.072, 5.259], [2.014, 8.479, 13.666], [7.583, 8.615, 10.409], [1.008, 2.84, 9.782], [0.207, 5.438, 18.514], [7.075, 9.203, 23.311], [7.3, 5.473, 19.361], [8.825, 6.619, 22.213], [5.323, 1.368, 22.21], [3.441, 5.582, 19.586], [5.323, 6.617, 22.214], [6.698, 5.547, 12.157], [7.249, 2.135, 19.129], [4.761, 7.504, 11.618], [7.082, 4.7, 16.235], [9.249, 9.143, 19.545], [1.822, 10.498, 23.681], [5.504, 5.827, 17.002], [0.078, 5.211, 21.733], [1.893, 6.688, 20.156], [0.074, 9.206, 23.312], [1.823, 6.618, 22.217], [0.07, 10.46, 21.728], [3.061, 4.978, 15.661], [9.038, 3.875, 16.418], [3.572, 10.455, 21.726], [0.074, 3.954, 23.314], [7.075, 2.481, 21.922], [1.821, 2.804, 23.738], [5.334, 5.814, 20.081], [0.054, 7.553, 19.378], [5.341, 1.99, 20.016], [8.873, 6.604, 20.168], [8.825, 8.055, 23.739], [6.674, 0.075, 18.647], [5.323, 10.496, 23.683], [7.152, 9.185, 19.916], [0.075, 7.736, 21.922], [0.037, 2.392, 18.454], [6.75, 7.576, 18.778], [8.822, 10.497, 23.687], [3.447, 2.017, 19.235], [8.825, 1.368, 22.212], [3.574, 9.204, 23.311], [0.065, 0.294, 19.364], [1.824, 8.058, 23.741], [6.636, 3.825, 18.242], [2.37, 3.907, 19.638], [7.076, 10.454, 21.727], [3.573, 7.73, 21.925], [5.27, 8.895, 20.468], [8.204, 5.931, 17.575], [0.908, 3.137, 15.623], [6.495, 10.5, 16.513], [0.073, 2.488, 21.919], [9.772, 2.067, 16.614], [9.48, 1.246, 14.411], [7.075, 7.73, 21.923], [8.821, 5.246, 23.684], [3.456, 9.127, 19.786], [1.739, 1.322, 20.137], [8.821, 1.196, 20.116], [5.324, 2.804, 23.736], [3.57, 5.203, 21.731], [0.105, 3.928, 19.743], [0.134, 0.101, 17.293], [7.071, 5.204, 21.728], [3.573, 2.481, 21.923], [5.322, 5.245, 23.686], [3.572, 3.952, 23.314], [8.825, 2.805, 23.74], [1.821, 1.37, 22.208], [3.303, 2.527, 14.505], [5.324, 8.055, 23.737], [7.074, 3.952, 23.312], [1.824, 5.247, 23.693], [2.674, 3.293, 15.911], [0.223, 4.48, 14.514], [0.236, 9.11, 16.252], [7.934, 1.537, 17.201], [2.863, 7.206, 14.2], [9.857, 5.952, 16.995], [8.598, 3.835, 19.831], [2.949, 5.515, 13.975], [1.496, 4.738, 13.335], [7.768, 5.864, 14.768], [9.251, 9.204, 15.361], [5.604, 8.747, 16.548], [3.823, 7.465, 18.5], [5.405, 7.426, 17.606], [10.498, 7.703, 17.368], [9.339, 3.76, 13.741], [5.015, 2.17, 14.59], [1.35, 9.154, 19.584], [7.938, 6.301, 13.119], [0.102, 5.908, 15.429], [3.678, 0.135, 18.654], [6.074, 3.426, 15.125], [5.017, 1.036, 15.924]]}, "structure_after_r2SCAN": {"cell_angstrom": [10.5, 10.5, 29.0], "elements": "Si O Si Si Si O O O O Si O O Si O O O O O Si O O Si O O Si Si O Si O Si O O O O Si O O Si O Si O O O Si Si O Si Si Si O Si O O O Si O O O O O O O O Si O O O O O Si O O O Hf Hf Hf Hf Hf Hf O Hf O Hf O O O O O Hf Hf O O O O Hf O O O Hf O O O O O Hf O O O O Hf Hf Hf Hf O O O O O O O O Hf O Hf O O O Hf O O O O Hf O O O O Hf O Hf O O Hf O Ge Ge Al O O Al O Ge O O O O O Ge O O Ge O Ge O O O O", "tags": "11110110001110111110001100100110001001000111100100111100011001000011011112122121111121212221122221111212121121221211221111211221112211222222122211111111111111111111111", "positions_angstrom": [[8.751, 10.25, 14.163], [6.577, 10.312, 11.992], [7.678, 9.18, 11.897], [2.287, 7.291, 9.542], [8.864, 7.868, 6.418], [10.378, 2.137, 11.975], [1.422, 6.309, 10.565], [5.533, 2.681, 6.756], [7.373, 4.471, 6.116], [2.384, 2.802, 8.971], [3.18, 9.387, 12.782], [9.255, 3.929, 10.336], [5.208, 5.939, 11.718], [10.433, 10.126, 8.646], [4.561, 10.031, 10.522], [9.098, 1.397, 9.86], [9.87, 7.68, 10.212], [3.359, 1.783, 9.77], [8.414, 7.529, 9.498], [9.747, 3.645, 5.467], [7.304, 3.575, 8.56], [9.928, 2.061, 5.847], [7.422, 8.018, 12.975], [1.431, 9.28, 14.893], [4.35, 5.27, 8.876], [6.373, 3.944, 7.266], [2.585, 8.569, 10.445], [0.784, 9.171, 7.634], [3.167, 4.187, 8.756], [0.211, 7.026, 11.463], [9.586, 6.186, 12.33], [6.188, 0.344, 5.737], [8.029, 0.079, 7.582], [1.421, 7.861, 8.32], [10.098, 2.558, 10.443], [2.064, 2.247, 7.508], [4.922, 0.519, 8.089], [6.42, 1.4, 11.856], [10.311, 8.581, 6.497], [8.949, 4.845, 6.248], [3.718, 6.763, 8.955], [9.002, 9.914, 12.579], [7.247, 0.14, 14.559], [8.47, 4.585, 9.103], [4.691, 0.877, 9.66], [1.906, 10.106, 6.951], [2.13, 1.106, 6.374], [9.209, 2.329, 13.055], [5.07, 1.144, 6.589], [5.334, 5.141, 7.607], [3.85, 8.881, 11.387], [4.283, 5.219, 12.849], [5.956, 1.684, 10.323], [7.899, 5.999, 9.641], [7.746, 10.481, 5.976], [3.649, 1.097, 5.791], [9.071, 6.394, 5.743], [5.06, 5.125, 10.319], [5.215, 1.826, 12.814], [9.815, 1.931, 7.476], [0.899, 1.515, 5.376], [3.265, 2.791, 17.298], [9.45, 4.824, 7.805], [9.256, 0.728, 8.415], [8.181, 7.773, 7.903], [7.981, 8.925, 5.537], [0.891, 8.009, 12.561], [7.775, 2.152, 12.361], [8.751, 1.072, 5.259], [2.042, 8.538, 13.616], [7.597, 8.629, 10.368], [1.004, 2.861, 9.764], [0.24, 5.477, 18.384], [7.113, 9.267, 23.157], [7.33, 5.539, 19.226], [8.863, 6.683, 22.058], [5.361, 1.431, 22.055], [3.472, 5.639, 19.42], [5.361, 6.68, 22.059], [6.737, 5.601, 12.116], [7.283, 2.197, 18.99], [4.778, 7.528, 11.583], [7.109, 4.735, 16.127], [9.286, 9.198, 19.412], [1.86, 10.562, 23.526], [5.537, 5.878, 16.867], [0.116, 5.274, 21.579], [1.942, 6.752, 20.0], [0.112, 9.27, 23.158], [1.861, 6.681, 22.062], [0.109, 10.524, 21.574], [3.068, 5.023, 15.589], [9.088, 3.959, 16.357], [3.61, 10.519, 21.571], [0.112, 4.017, 23.16], [7.113, 2.544, 21.768], [1.86, 2.868, 23.583], [5.359, 5.894, 19.93], [0.088, 7.604, 19.232], [5.375, 2.033, 19.878], [8.903, 6.67, 20.024], [8.863, 8.118, 23.585], [6.711, 0.132, 18.504], [5.361, 10.56, 23.528], [7.18, 9.243, 19.764], [0.113, 7.8, 21.767], [0.08, 2.436, 18.32], [6.771, 7.652, 18.629], [8.86, 10.56, 23.532], [3.479, 2.057, 19.094], [8.863, 1.432, 22.057], [3.612, 9.267, 23.156], [0.096, 0.343, 19.227], [1.862, 8.121, 23.586], [6.653, 3.883, 18.123], [2.413, 3.962, 19.49], [7.114, 10.517, 21.572], [3.611, 7.793, 21.77], [5.301, 8.965, 20.344], [8.218, 5.999, 17.465], [0.923, 3.179, 15.482], [6.507, 10.569, 16.381], [0.111, 2.552, 21.765], [9.799, 2.131, 16.491], [9.492, 1.291, 14.343], [7.113, 7.794, 21.768], [8.859, 5.31, 23.529], [3.493, 9.176, 19.624], [1.777, 1.377, 19.99], [8.86, 1.263, 19.969], [5.362, 2.868, 23.582], [3.608, 5.267, 21.576], [0.14, 3.965, 19.604], [0.129, 0.148, 17.171], [7.109, 5.268, 21.574], [3.611, 2.544, 21.768], [5.36, 5.309, 23.532], [3.61, 4.016, 23.159], [8.863, 2.868, 23.585], [1.859, 1.433, 22.054], [3.327, 2.595, 14.375], [5.362, 8.119, 23.582], [7.112, 4.016, 23.157], [1.862, 5.311, 23.538], [2.686, 3.332, 15.788], [0.254, 4.548, 14.379], [0.228, 9.154, 16.147], [7.95, 1.614, 17.058], [2.89, 7.27, 14.165], [9.867, 5.948, 16.87], [8.635, 3.892, 19.689], [2.976, 5.587, 13.912], [1.541, 4.811, 13.226], [7.816, 5.924, 14.707], [9.237, 9.24, 15.273], [5.64, 8.808, 16.391], [3.859, 7.533, 18.34], [5.438, 7.486, 17.447], [10.514, 7.737, 17.239], [9.348, 3.809, 13.667], [5.037, 2.233, 14.472], [1.385, 9.205, 19.446], [7.97, 6.366, 13.065], [0.143, 5.957, 15.319], [3.707, 0.186, 18.498], [6.124, 3.47, 14.986], [5.027, 1.11, 15.815]]}, "run_times": ["melt and quench of 2 cells with the learned potential PET-MAD, 64 runs (167 atoms): 1,915 to 5,042 s each on 4 vCPUs (AMD EPYC, Intel Xeon).", "r²SCAN relaxation, 128 runs (167 atoms): 102 to 1,306 s each on 16 vCPUs (AMD EPYC, Intel Xeon).", "HSE06 single point, 4 runs (167 atoms): 376 to 426 s each on 16 vCPUs (AMD EPYC)."]}